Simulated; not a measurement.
{"formula": "LiSc3Br8", "space_group": "R-3m", "property": "barrier to an atom's migration", "of": {"atom": "Li", "mechanism": "vacancy", "path": "the easiest that leads in all three directions"}, "method": {"name": "r²SCAN+rVV10 in a supercell, on paths from nudged elastic bands in the learned potential PET-OMat", "program": "The DFT code, with UPET 0.3.1 and ASE 3.30 for the paths", "known_error": "For vacancies in eight pure metals in our tests, plain r²SCAN missed measured barriers by 0.12 eV on average."}, "notes": ["The barrier is the least energy, above the lowest form of one isolated vacancy, at which the hops that were found join into one network in three directions. The energy to make the vacancy, its binding to other defects, and zero-point motion are left out.", "The supercell has 48 atoms and repeats every 10.9 Å, with the crystal's lattice held. The vacancy is neutral, since the crystal comes out as a metal. If the real one has a gap, its vacancy may be charged, and have another barrier.", "The potential's own figures and the size corrections come from structures that the learned potential PET-OMat relaxed and DFT didn't. The potential was trained on PBE.", "Each energy has its own size correction, for the strain between the defect and its periodic copies, which the potential finds in a cell of 288 atoms.", "The limiting hop is that of DFT's path, and needn't be the one that sets the potential's own barrier.", "The search follows a limited number of forms and hops, and can miss a lower path.", "Fixed settings of the search for hops, unless a run says otherwise: BFGS relaxes the defect's forms to 0.015 eV/Å or for 150 steps, whichever comes first. Each hop is first relaxed halfway along, in up to 5 of the roomiest ways past the atoms in between. Only hops that may bear on a barrier, and a few more, get a band, by one of those ways. Another way gets one only if its middle lies below that band's top, so a lower way can be missed. A band starts with 5 to 9 images between its ends, and has springs of 1 eV/Å² and the improved tangent. FIRE moves it to 0.3 eV/Å or for 25 steps, and then, with its top image climbing and looser limits for the others, to 0.04 eV/Å or for 80 steps. A band that passes a resting place is split there. A top image that hasn't settled is then moved on its own, by BFGS. A hop is given up if its ends relax to other places, if over 0.12 eV/Å is left on its top image, or if an atom jumps over 2.2 Å between images. In a larger cell BFGS relaxes each form and saddle to 0.01 eV/Å or for 110 steps, with a saddle kept from moving along its unstable mode, or along its band if none is found. It counts as lost there if its fastest atom's distance to one of its 4 nearest neighbours changes by over 0.3 Å. Any band still running 120 minutes into the search is stopped, and so is any relaxation at 180 minutes.", "Fixed settings of the denser bands in PET-OMat: up to 12 hops that still have no saddle, and may decide the easiest path or the barrier that was asked for, get such bands from two starts, and keep the lower. Those have 7 to 35 images between their ends, whatever number the run has set, and springs of 5 eV/Å². FIRE moves them whole for up to 250 steps, and only then do their top images climb, by BFGS. They are given up 220 minutes into the search, and in this potential the search's other two limits on time are 180 minutes longer than usual.", "Fixed settings of DFT's correction of a hop: it takes up to 10 quasi-Newton steps, which start from the potential's force constants and move no atom over 0.2 Å. They end once the next is predicted to change the energy by under 0.02 eV, or 0.06 after the last that is allowed, and that change is added. A saddle whose first forces reach 0.15 eV/Å (rms) is also tested by a step off it, if any step is left.", "The remaining notes are on the crystal's structure and ground state.", "Without a U, r²SCAN+rVV10 can turn an insulating oxide or halide with moments into a metal.", "r²SCAN+rVV10 can give a metal moments that are too large, or that the real one lacks, and can choose the wrong order."], "caution": "Some of these results are doubtful; see the notes after them.", "values": {"barrier_in_all_three_directions_by_its_own_sites_alone_eV": 0.62, "hops_calculated_in_DFT": [{"between": "two Li sites", "length_Å": 7.75, "direction": "along [−1 1 1]", "saddle_above_the_lowest_form_eV": 0.61}, {"between": "two Li sites", "length_Å": 7.75, "direction": "along ⟨211⟩", "saddle_above_the_lowest_form_eV": 0.62}], "neighbours_of_the_moving_atom": {"at_the_limiting_saddle": "3 Br at 2.43 to 2.49 Å", "nearest_other_atom_there": "Br at 3.21 Å", "nearest_Br_there_had_they_not_moved": "2.24 to 2.34 Å", "nearest_Br_when_it_is_on_its_lattice_site": "6 at 2.69 Å"}, "size_correction_in_the_barrier_eV": -0.05, "by_the_learned_potential_alone": {"barrier_in_all_three_directions_by_its_own_sites_alone_eV": 0.74, "energies_along_the_limiting_hop_without_size_correction_eV": [0.0, 0.27, 0.48, 0.76, 0.71, 0.67, 0.74, 0.48, 0.42, 0.19, 0.0], "limiting_hop_bows_by_Å": 1.1}}, "structure": {"cell": {"a": 7.621, "c": 19.126}, "sites": [["Li", "3a", 0, 0, 0], ["Sc", "9e", 0.5, 0, 0], ["Br", "6c", 0, 0, 0.2484], ["Br", "18h", 0.1666, 0.8334, 0.0812]], "relaxed_in": "r²SCAN+rVV10", "starting_structure": "a calculated one from the Alexandria database"}, "ground_state": {"method": "r²SCAN+rVV10", "program": "dft", "energy_above_hull_meV_per_atom": 0, "magnetic_order": "ferromagnetic", "kind_of_order_is_decided_in_this_method": false}, "notes_on_the_results": {"notes": ["Only hops between Li's own sites were tried, and the limiting one is 7.75 Å long, while Sc has like sites 3.81 Å from them. A path by way of those is probably lower, so this needn't be Li's real barrier. In three zinc-blende alloys, an ion's barrier by such long hops was 1.7 to 2.3 times that by short ones, at a composition where it had most of the sites.", "In PET-OMat the perfect supercell is slightly unstable: relaxed from small random shifts, its atoms end up to 0.11 Å from their sites, and its energy falls by 0.8 meV per atom, or 0.04 eV in all. The hops are those of the distorted supercell, with one of each kind standing for the rest.", "The search tries no hop longer than 8.4 Å, and the 0.62 eV hop is nearly that long, so it may have missed a lower path.", "In the potential, and before any correction for the cell's size, the limiting hop has a resting place on the way, 0.09 eV below the saddle.", "The supercell's net moment is 7.0 μB with the vacancy at rest, and 7.0 at the saddle. Each was started from one pattern of spins, and other states of the spins or orbitals, which weren't searched, could shift the barrier.", "On the potential's vacancy and saddle, r²SCAN+rVV10 found forces of 0.10 eV/Å (rms). Relaxing them in r²SCAN+rVV10 moved atoms by up to 0.14 Å. That took 4 steps for the vacancy and 2 steps for the saddle.", "Of 4 candidate hops, the potential has a finished band for each. With no correction for the cell's size, it has the limiting hop's top at 0.76 eV. The lowest hops that this calculation left to the potential are one of 7.62 Å along [110], with its top at 0.86 eV by a path that bows 3.8 Å; one of 7.62 Å along a, at 0.94 eV by a path that bows 3.6 Å.", "The easiest path, which crosses the crystal along [−1 1 1], takes 0.61 eV, by a calculation that rests partly on structures which only the potential relaxed. The search tries no hop longer than 8.4 Å, and the 0.61 eV hop is nearly that long, so it may have missed a lower path. The 0.61 eV is by Li's own sites alone, and a path by way of Sc's is probably lower.", "To the potential this lattice is squeezed, with a mean pressure of 1.4 GPa, which can shift its own values. PET-OMat takes no spins as input, and learned mostly from parallel ones.", "In the supercell the potential has 0.76 eV for the saddle that limits its own easiest path, and on the same structures, with no atom moved, a second potential, MACE-MPA-0, has 0.71 eV.", "The remaining notes are on the crystal's structure and ground state.", "The crystal's relaxation began in space group C2/m with 12 atoms in the primitive cell, and ended within 0.03 Å of the higher symmetry of space group R-3m.", "The magnetic order is undecided, since the lowest states are too close to rank with confidence."]}, "run_times": {"this_property": ["The learned potential PET-OMat, relaxations and nudged elastic bands for a vacancy's hops, then single points of the smaller cell in MACE-MPA-0 (47 atoms, at least 4 paths, minima and saddles relaxed again with 287 atoms): 26 min on 16 vCPUs (Intel Xeon).", "The learned potential PET-OMat, finite-difference Hessian to precondition DFT's steps, 3 runs (47 atoms): 18 to 19 s each on 4 vCPUs (Intel Xeon), summing to 55 s.", "r²SCAN+rVV10 single point, 11 runs (47 atoms, 45 k-points, spin-polarised): 49 s to 5.5 min each on 16 vCPUs, summing to 24 min.", "Together these used 14 vCPU-hours."]}}